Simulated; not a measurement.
{"formula": "InGeSe", "space_group": "R-3m", "property": "point defect", "of": {"defect": "P on Se's site"}, "method": {"name": "HSE06 supercell at one k-point, with the atoms held where r²SCAN+rVV10 left them after a search in PBEsol, and corrected for its size", "program": "VASP 6.6.1, with our DFT code for the band gap and the permittivities, and pydefect 0.10.1 for the correction", "known_error": "Only two deep acceptors' levels were checked, which were 0.06 and 0.13 eV deeper than measured."}, "notes": ["Charges from +1 to −1 were calculated, in a supercell of 48 atoms whose images lie 10.6 Å apart. There, at one mean-value k-point, away from Γ, VASP relaxed eight defect structures with PBEsol, and then, with r²SCAN+rVV10, the best at each charge that the defect held. A relaxation stops, often at its first step in the second functional, once it is predicted to gain under 4 meV more in the first or 8 meV in the second, and that gain is counted. One that runs out of steps may have up to 50 meV left. The size correction (after Kumagai and Oba) uses a static permittivity of 8.6 to 12.0 by axis, from our DFT code's perturbation theory with r²SCAN. That functional gives this crystal a direct gap of only 0.43 eV, so the permittivity is a rough one, from a coarse k-mesh that avoids the points of high symmetry.", "Only the nearest neighbours are listed, so longer bonds may be left out.", "A shallow level's depth isn't the hybrid's own, since the model takes its mass and permittivity from the study in r²SCAN."], "caution": "The crystal's structure or ground state is in some doubt; see the notes after the results.", "values": {"host_band_gap_eV": 0.75, "stable_charges": [0, -1], "transition_levels": [{"charges": "0/-1", "above_valence_band_eV": 0.02, "below_conduction_band_eV": 0.72, "kind": "shallow acceptor"}]}, "structure": {"cell": {"a": 4.016, "c": 35.146}, "sites": [["In", "6c", 0, 0, 0.2529], ["Ge", "6c", 0, 0, 0.1784], ["Se", "6c", 0, 0, 0.3779]], "relaxed_in": "r²SCAN+rVV10", "starting_structure": "a calculated one from the Alexandria database"}, "ground_state": {"method": "r²SCAN+rVV10", "program": "our DFT code", "energy_above_hull_meV_per_atom": 6, "magnetic_order": "none"}, "notes_on_the_results": {"notes": ["VASP then ran HSE06 on two of the defect's structures and on the perfect cell, with the atoms held. Those are the states that were stable in r²SCAN or might become so, and the hybrid hasn't tested any other charge. The valence-band top is the perfect cell's highest level, moved by r²SCAN's step from its k-point to the true top, and the gap of 0.7 eV is HSE06's by our DFT code.", "As the Fermi level rises through the gap, the defect's charge goes from 0 to −1. (0/−1) is shallow: no deeper state of its hole was found, and a hydrogen-like model with a calculated band mass of 0.2 free-electron masses binds it by roughly 0.023 eV. No positive state was found to be stable in the gap.", "Counting from the valence-band top, the study from r²SCAN+rVV10's energies, in the same gap, has (0/−1) shallow, about 0.023 eV from the valence-band top by a hydrogen-like model.", "At a charge of −1, it has 3 In at 2.52 Å, where Se had 3 In at 2.64 Å.", "The remaining notes are on the crystal's structure and ground state.", "In r²SCAN+rVV10, a gap as narrow as this crystal's is often half the real one, or less."]}, "run_times": {"this_property": ["Our DFT code, r²SCAN single point, 2 runs (6 atoms): 4 s (100 k-points) and 13 s (338 k-points) on 4 vCPUs.", "Our DFT code, r²SCAN single point with band energies, 3 runs (6 atoms): from 6 s (98 k-points, bands at 4 k-points) to 8 s (169 k-points, bands at 88 k-points) on 4 vCPUs, summing to 21 s.", "Our DFT code, HSE06 single point (6 atoms, 98 k-points): 21 s on 16 vCPUs (AMD EPYC).", "Our DFT code, r²SCAN DFPT permittivity and Born charges with their ground state (6 atoms, 64 k-points): 5.1 min on 4 vCPUs (AMD EPYC).", "Our DFT code, r²SCAN DFPT Γ-point phonons with their ground state (6 atoms, 64 k-points): 9.5 min on 4 vCPUs (AMD EPYC).", "pydefect, finite-size charge corrections, 9 runs: 2 to 3 s each on 4 vCPUs (Intel Xeon), summing to 19 s.", "Its runs, timed or not, include those on the perfect crystal, and the semilocal search for the defect's structures."]}}